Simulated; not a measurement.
{"formula": "NaSrInI4", "space_group": "Imma", "property": "Bader charges", "method": {"name": "r²SCAN+rVV10, with Bader's analysis of the density", "program": "our DFT code", "known_error": "In our tests on over 100 crystals, our DFT code's and VASP's mean charges of an element differed by 0.01 e in the median, and by about 0.3 e at most, in perchlorates, where our DFT code's match a calculation with all the electrons."}, "notes": ["A Bader charge is not an oxidation state: in a salt it's usually smaller, and in an alloy it also counts how the atoms share the space.", "Our own script averages the atoms' charges, and gives any maximum of the density on a bond between two like atoms of a non-metal or metalloid to those atoms.", "The values leave out spin–orbit coupling.", "The remaining notes are on the crystal's structure and ground state.", "The gap of a halide in r²SCAN+rVV10 is typically 25 to 35% too narrow, by our tests."], "caution": "The crystal's structure or ground state is in some doubt; see the notes after the results.", "values": {"mean_charges_e": {"Na": 0.87, "Sr": 1.55, "In": 0.66, "I": -0.77}, "mean_basin_volumes_Å3": {"Na": 11.0, "Sr": 21.0, "In": 31.5, "I": 56.0}}, "structure": {"cell": {"a": 10.713, "b": 10.365, "c": 10.425}, "sites": [["Na", "4c", 0.25, 0.25, 0.25], ["Sr", "4a", 0, 0, 0], ["In", "4e", 0, 0.25, 0.593], ["I", "8h", 0, 0.0594, 0.3025], ["I", "8i", 0.1898, 0.25, -0.0446]], "relaxed_in": "r²SCAN+rVV10", "starting_structure": "a calculated one from the Alexandria database"}, "ground_state": {"method": "r²SCAN+rVV10", "program": "our DFT code", "energy_above_hull_meV_per_atom": 61, "magnetic_order": "none"}, "notes_on_the_results": {"notes": ["The remaining notes are on the crystal's structure and ground state.", "The crystal's relaxation moved far from the starting structure."]}, "run_times": {"this_property": ["Our DFT code, r²SCAN+rVV10 single point with Bader charges (14 atoms, 72 k-points): 98 s on 4 vCPUs (Intel Xeon)."]}}